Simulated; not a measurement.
{"formula": "Na2Pb3ZrS6", "space_group": "C2/m", "property": "refractive index and optical absorption", "method": {"name": "r²SCAN by independent particles, moved to HSE06's gap, without excitons, local fields, phonons or spin–orbit coupling", "program": "dft", "known_error": "In our tests on 54 crystals with direct gaps over 1.2 eV, it missed the refractive index measured below the gap by 3% on average, while Abbe numbers were about a quarter too high, and absorption near the edge was often only half the measured."}, "notes": ["If p, d or f levels of Pb form a band edge, spin–orbit coupling mixes them, which can brighten a weak or forbidden transition, though not one that parity forbids, and can shrink the spread between polarisations.", "The onsets share the error of HSE06's gap. In our tests on 56 compounds of Tl, Pb or Bi, HSE06 without spin–orbit coupling missed the measured gap by 0.5 eV on average, and was usually too wide.", "Coordinates of k are in the reciprocal axes of the conventional cell.", "The remaining notes are on the crystal's structure and ground state.", "Without spin–orbit coupling, the gap in r²SCAN of a compound of Pb, Bi or Po can be far wider than the real one, as it is in PbTe and Bi₂Te₃.", "With spin–orbit coupling a gap in r²SCAN is usually too narrow, so it needn't be nearer the real one than the gap without."], "caution": "Some of these results are doubtful; see the notes after them.", "structure": {"cell": {"a": 7.094, "b": 12.229, "c": 7.023, "beta": 108.93}, "sites": [["Na", "4g", 0, 0.168, 0], ["Pb", "2c", 0, 0, 0.5], ["Pb", "4h", 0, 0.3346, 0.5], ["Zr", "2b", 0, 0.5, 0], ["S", "4i", 0.2768, 0, 0.2388], ["S", "8j", 0.2254, 0.3507, 0.2207]], "relaxed_in": "r²SCAN", "starting_structure": "a calculated one from the Alexandria database"}, "values": {"refractive_index_at_long_wavelengths": 2.83, "electronic_permittivity": 8.03, "refractive_index_at_589_nm": 3.21, "refractive_index_at_589_nm_by_polarisation": {"along b": 3.05, "at 9° from a": 3.1, "nearly perpendicular to the ab plane": 3.47}, "birefringence_at_long_wavelengths": 0.231, "birefringence_at_589_nm": 0.417, "abbe_number": null, "onset_of_direct_absorption_at_1_per_μm_eV": 2.48, "onset_above_band_gap_eV": 0.48, "onset_of_direct_absorption_at_10_per_μm_eV": 2.72, "direct_absorption_at_589_nm_per_μm": 0, "efficiency_of_an_ideal_solar_cell_0.5_μm_thick_by_direct_absorption_percent": 11.5}, "ground_state": {"method": "r²SCAN", "program": "dft", "energy_above_hull_meV_per_atom": 29, "magnetic_order": "none"}, "notes_on_the_results": {"notes": ["Every transition is moved up by 0.36 eV, which makes the least direct gap 2.11 eV, as in HSE06. The band gap in HSE06 is 2.00 eV, and without phonons nothing is absorbed between the two.", "The transition across r²SCAN's least direct gap, at the zone-boundary point k = (0, 0, 0.5), is weak: its Kane energy 2|p|²/m is 0.18 eV, as a mean over polarisations. The first transition at that point whose mean Kane energy is 1 eV or more lies 0.82 eV higher.", "Direct absorption that is under 1 per μm, but can still matter in a thick piece, begins at the least direct gap of 2.11 eV.", "Some polarisation reaches 1 per μm at 2.41 eV, and at 2.52 eV all of them do, a spread of 0.12 eV. The first polarisation lies at 40° from a and the last along b, 90° apart.", "Up to 9 eV, the mean ε₂, smoothed by 0.1 eV, has a peak of 14 at 4.8 eV.", "The mean index rises by 0.5473 from 656 to 486 nm, for an Abbe number of 4.0, which doesn't count, since the crystal absorbs at or near those wavelengths.", "Sunlight (AM1.5G) offers 14.6 mA/cm² above the band gap of 2.00 eV, of which a film 500 nm thick on a mirror, with no reflection at its front, absorbs 7.4 by direct transitions. With only the radiative loss of a perfect absorber with that gap, a film's efficiency would be 11.5%.", "Spin–orbit coupling, which is left out, narrows the least direct gap by 0.26 eV, and may move the onsets by as much. The absorption at 589 nm could then be much stronger."]}, "run_times": {"this_property": ["HSE06 single point with band energies (12 atoms, 36 k-points, bands at 4 k-points): 24 s on 16 vCPUs (Intel Xeon).", "r²SCAN single point with independent-particle optics (12 atoms, 4×4×4 k-mesh, 113 bands, k·p interpolation between the k-points): 95 s on 4 vCPUs (Intel Xeon).", "r²SCAN single point with independent-particle optics (12 atoms, 4×4×4 k-mesh, 1 k-point for the optics, 26 empty bands): 31 s on 4 vCPUs (Intel Xeon).", "Together these used 15 vCPU-minutes."]}}